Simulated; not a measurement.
{"formula": "ZnAlPS", "space_group": "R3m", "property": "relaxed structure and formation energy", "method": {"name": "r²SCAN", "program": "dft", "known_error": "On compounds other than oxides and halides in our tests, it missed measured formation enthalpies by 0.06 eV per atom and volumes by 1.6% on average."}, "notes": ["A learned potential took the relaxation's first steps, and DFT finished it. No distortion of lower symmetry was looked for, except any that an order of spins or orbitals brings, so the crystal may be unstable against one.", "The hull is built from a list of measured and predicted phases of these elements, in the same method. Most of those were relaxed by a learned potential and then loosely by DFT, which in a few left the potential's cell as it was.", "Our list of phases has no other structure of this formula, so none was compared.", "The gap in r²SCAN is typically 20 to 30% too narrow, by our tests."], "structure": {"cell": {"a": 3.847, "c": 18.768}, "sites": [["Zn", "3a", 0, 0, 0], ["Al", "3a", 0, 0, 0.4977], ["P", "3a", 0, 0, 0.1243], ["S", "3a", 0, 0, 0.6207]], "relaxed_in": "r²SCAN", "before_relaxation": {"source": "a calculated one, made by putting other elements into a structure from the Materials Project or the Crystallography Open Database and relaxing it with the learned potential PET-OMat", "space_group": "R3m", "cell": {"a": 3.875, "c": 18.95}, "sites": [["Zn", "3a", 0, 0, 0], ["Al", "3a", 0, 0, 0.4973], ["P", "3a", 0, 0, 0.1241], ["S", "3a", 0, 0, 0.62]]}}, "values": {"formation_energy_eV_per_atom": -0.872, "energy_above_hull_meV_per_atom": 0, "cohesive_energy_eV_per_atom": 3.72, "band_gap_eV": 2.56, "gap_is_direct": false, "least_direct_gap_eV": 2.6, "density_g_per_cm3": 3.22, "volume_Å3_per_atom": 20.04, "magnetic_order": "none", "dimensions_of_bonding": 3, "is_polar": true, "nearest_neighbours_Å": {"Al–S": 2.31, "Zn–P": 2.33}, "neighbours": {"Zn": "1 P at 2.33 Å and 3 S at 2.38 Å [ZnPS₃ tetrahedron]", "Al": "1 S at 2.31 Å and 3 P at 2.35 Å [AlSP₃ tetrahedron]", "P": "1 Zn at 2.33 Å and 3 Al at 2.35 Å", "S": "1 Al at 2.31 Å and 3 Zn at 2.38 Å"}, "shortest_distances_of_other_pairs_Å": {"Zn–Al": 3.8, "Zn–Zn": 3.85, "Al–Al": 3.85}, "lowest_mixture_of_other_formulas": [{"formula": "AlP", "space_group": "F-43m", "share_of_atoms": 0.5, "formation_energy_eV_per_atom": -0.746, "structure_is_from": "the Materials Project"}, {"formula": "ZnS", "space_group": "F-43m", "share_of_atoms": 0.5, "formation_energy_eV_per_atom": -0.982, "structure_is_from": "the Materials Project"}], "energy_above_that_mixture_meV_per_atom": -8}, "notes_on_the_results": {"notes": ["The formation energy is relative to hcp Zn, fcc Al, black P (measured enthalpies start from red P or else from white P, which lies higher) and orthorhombic S₈.", "No moments survive from a start with parallel spins.", "The band gap is indirect, from Γ to the zone-boundary point k = (0, 0.5, 1). The least direct gap lies at Γ. Here k is in the reciprocal axes of the conventional cell."]}, "run_times": {"relaxation_and_ground_state": ["The learned potential PET-MAD, first guess at the structure, which DFT may not use (4 atoms): 12 s on 4 vCPUs (AMD EPYC).", "r²SCAN single point, 2 runs (4 atoms): 5 s (500 k-points) and 7 s (108 k-points, spin-polarised) on 4 vCPUs (AMD EPYC).", "r²SCAN relaxation (4 atoms, 108 k-points, 5 steps): 10 s on 4 vCPUs (AMD EPYC).", "r²SCAN single point with band energies, 2 runs (4 atoms, 108 k-points): 3 s (bands at 98 k-points) and 3 s (bands at 8 k-points) on 4 vCPUs (AMD EPYC).", "Together these used 2.7 vCPU-minutes."]}}